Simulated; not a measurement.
{"formula": "V3W6Mo", "space_group": "P-1", "property": "orbital make-up of the electronic states", "method": {"name": "r²SCAN, with Löwdin's projections of the states", "program": "our DFT code", "known_error": "In our tests on 61 crystals, our DFT code and VASP agreed within 0.05 eV on a centre and 1 point on a share nine times in ten, but another choice of orbitals often changes a share by 10 to 60% of itself, and typically moves a centre by 0.1 eV, or by 0.3 for an early metal's d and 0.7 for a metal's p."}, "notes": ["Our DFT code projects the states on free atoms' orbitals, made orthogonal by Löwdin's method, and our own script averages over energy, so counts and shares are approximate.", "A shell's centre is the mean energy of the middle 80% of its filled states, over all its element's atoms, and its marks are the means around their 10% and 90% points. Its count includes its share of the bonds, so a formally empty shell has one too.", "Energies are from the Fermi level, and states are counted down to −17 eV. A shell may have gaps between its marks, so its centre is a mean and needn't be a level. Weight in a distant band can pull a mark far out, and the centre too.", "Densities of states are of both spins, and are converged to about 5%, except beside narrow peaks and in dips. Those at the Fermi level are averaged over about 0.1 eV, so beside a steep edge they take in its tail.", "The rest of the states lies in shells that aren't named, such as most elements' outer s, or in no orbital, as between the atoms. Most metals' empty p shells aren't projected on, so their neighbours' counts and shares take in part of that weight.", "These states are calculated without spin–orbit coupling, which would split W 5d."], "values": {"filled_shells": {"V 3d": {"electrons_per_atom": 3.9, "centre_eV": -1.58, "lower_mark_eV": -3.8, "upper_mark_eV": -0.4}, "W 5d": {"electrons_per_atom": 5.0, "centre_eV": -2.68, "lower_mark_eV": -4.7, "upper_mark_eV": -0.9}, "Mo 4d": {"electrons_per_atom": 5.2, "centre_eV": -2.78, "lower_mark_eV": -4.9, "upper_mark_eV": -0.9}}, "states_at_the_fermi_level_per_eV_per_atom": 0.45, "mean_states_per_eV_per_atom_in_ranges_from_the_fermi_level": {"−1.5 to 0 eV": 1.07, "−0.3 to 0 eV": 0.57, "0 to 0.3 eV": 0.42, "0 to 1.5 eV": 0.57}, "shares_at_the_fermi_level_percent": {"V 3d": 39, "W 5d": 34, "Mo 4d": 7, "the rest": 20}, "states_at_the_fermi_level_per_eV_per_atom_of_its_element": {"V 3d": 0.59, "W 5d": 0.25, "Mo 4d": 0.3}}, "structure": {"cell": {"a": 2.716, "b": 9.191, "c": 12.685, "alpha": 105.62, "beta": 94.16, "gamma": 95.55}, "sites": [["V", "2i", 0.1028, 0.1234, 0.1756], ["V", "2i", 0.2996, 0.1228, 0.7751], ["V", "2i", 0.2999, 0.3768, 0.5241], ["W", "2i", 0.0978, 0.6251, 0.6727], ["W", "2i", 0.0992, 0.8729, 0.4245], ["W", "2i", 0.1008, 0.3736, 0.9232], ["W", "2i", 0.3025, 0.8777, 0.0268], ["W", "2i", 0.3053, 0.6266, 0.277], ["W", "2i", 0.4995, 0.1242, 0.3732], ["Mo", "2i", 0.4984, 0.6291, 0.8741]], "relaxed_in": "r²SCAN", "starting_structure": "a calculated one from the Alexandria database"}, "ground_state": {"method": "r²SCAN", "program": "our DFT code", "energy_above_hull_meV_per_atom": 23, "magnetic_order": "none"}, "notes_on_the_results": {"notes": ["Within 1.5 eV of the Fermi level the density of states, per eV and atom and averaged over about 0.1 eV, is highest (1.36) at −1.05 eV. Within 1.5 eV of the Fermi level it is lowest (0.41) at +0.45 eV."]}, "run_times": {"this_property": ["Our DFT code, r²SCAN single point with density of states (20 atoms, 156 k-points, 1,152-point k-mesh for the density of states): 4.5 min on 16 vCPUs (AMD EPYC)."]}}